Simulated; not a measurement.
{"formula": "Hf2PdPt", "space_group": "Amm2", "property": "electric field gradients and quadrupole couplings", "method": {"name": "r²SCAN", "program": "our DFT code", "known_error": "These runs use's own PAW data, which differ from the ground state's."}, "notes": ["The gradients are for atoms at rest. Vzz is the tensor's principal value of largest size. A coupling is the size of eQVzz/h, for the isotope's tabulated quadrupole moment Q (Stone, IAEA, INDC(NDS)-0833, 2021). A site's number counts its element's sites in the structure's order.", "Spin–orbit coupling is left out, which can move the gradients at and beside Hf and Pt. In our tests it moved some heavy elements' by next to nothing, and Bi's in Bi₂Se₃ by over half.", "We haven't compared a gradient at Pt with measurement, so the known error doesn't cover it."], "caution": "Some of these results are doubtful; see the notes after them.", "structure": {"cell": {"a": 4.305, "b": 3.348, "c": 10.304}, "sites": [["Hf", "2a", 0, 0, 0], ["Hf", "2b", 0.5, 0, 0.2832], ["Pd", "2a", 0, 0, 0.7326], ["Pt", "2b", 0.5, 0, 0.5505]], "relaxed_in": "r²SCAN", "starting_structure": "a calculated one from the Open Quantum Materials Database"}, "values": {"sites": {"Hf1": {"Vzz_1e21_V_per_m2": 3.41, "asymmetry": 0.74, "isotope": "177Hf", "quadrupole_coupling_size_MHz": 278, "highest_NQR_line_MHz": 56.1}, "Hf2": {"Vzz_1e21_V_per_m2": -8.0, "asymmetry": 0.4, "isotope": "177Hf", "quadrupole_coupling_size_MHz": 652, "highest_NQR_line_MHz": 137}, "Pd": {"Vzz_1e21_V_per_m2": 11.5, "asymmetry": 0.43, "isotope": "105Pd", "quadrupole_coupling_size_MHz": 183, "highest_NQR_line_MHz": 53.2}, "Pt": {"Vzz_1e21_V_per_m2": 31.8, "asymmetry": 0.22, "Vzz_axis": "along b"}}}, "ground_state": {"method": "r²SCAN", "program": "our DFT code", "energy_above_hull_meV_per_atom": 0, "magnetic_order": "none"}, "notes_on_the_results": {"notes": ["By Löwdin's projections in our DFT code, Pt's d orbitals hold 8.86 electrons, and dxy + dx²−y² − (dxz + dyz)/2 − dz² is −0.07, with z along the axis of Vzz. These counts move charge from anions to cations, so they compare only between sites with like neighbours, and to about 0.03 electron. A positive imbalance makes Vzz more positive, but uneven p orbitals, which aren't counted, often outweigh it.", "The gradient at Pd and Pt is what is left of large parts that cancel. In our repeats of gradients over 0.3 × 10²¹ V/m² that passed our other checks, our DFT code's and VASP's sizes differed by over a quarter at 3 of 36 sites of Pd.", "At Hf1, Hf2 and Pd, a coarser mesh of k-points may change the gradient by up to a quarter, or by 0.04 × 10²¹ V/m² where it is small."]}, "run_times": {"this_property": ["Our DFT code, r²SCAN single point with electric field gradients (4 atoms, 13,068 k-points): 2.5 min on 16 vCPUs (Intel Xeon).", "Our DFT code, r²SCAN single point with electric field gradients on a coarser k-mesh as a check (4 atoms, 4,992 k-points): 2.6 min on 4 vCPUs (Intel Xeon).", "Our DFT code, r²SCAN single point (4 atoms, 3,000 k-points): 86 s on 4 vCPUs (AMD EPYC).", "Together these used 56 vCPU-minutes."]}}